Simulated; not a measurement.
{"formula": "C14H14N12O6Zn", "space_group": "P-1", "property": "point defect", "of": {"defect": "F on O's site", "site": ["O", "2i", 0.3107, 0.1684, 0.0032]}, "method": {"name": "r²SCAN+rVV10 supercell at one k-point, searched from several starting structures in PBEsol, relaxed in VASP, given its energies by single points in our DFT code, corrected for its size, and set against HSE06's band edges", "program": "VASP 6.6.1 for the supercells' structures, with our DFT code for their energies, our DFT code for the band edges and the permittivity, and pydefect 0.10.1 for the correction", "known_error": "Twenty donors' levels were 0.15 eV from measured ones on average, but the seven deeper than 0.1 eV were 0.4 off and the worst 1.4; formation energies were 0.5 eV off for Schottky and Frenkel pairs, nearly all in halides, and a like calculation of neutral oxygen vacancies was 0.8 eV off. All those tests but the oxygen vacancies' had VASP's energies for the supercells, and not our DFT code's. The cells weren't relaxed again in our DFT code, which would usually change the energies only slightly."}, "notes": ["The remaining notes are on the crystal's structure and ground state.", "The gap in r²SCAN+rVV10 is typically 20 to 30% too narrow, by our tests."], "caution": "Some of these results are doubtful; see the notes after them.", "structure": {"cell": {"a": 7.336, "b": 7.934, "c": 8.598, "alpha": 90.79, "beta": 95.72, "gamma": 115.65}, "sites": [["Zn", "1a", 0, 0, 0], ["C", "2i", 0.1553, 0.2563, 0.4936], ["C", "2i", 0.1636, 0.8841, 0.7275], ["C", "2i", 0.1699, 0.7959, 0.5887], ["C", "2i", 0.1616, 0.164, 0.3561], ["C", "2i", 0.1993, 0.5989, 0.1982], ["C", "2i", 0.2153, 0.7873, 0.1438], ["C", "2i", 0.3308, 0.3354, 0.6133], ["O", "2i", 0.0553, 0.7741, 0.0635], ["O", "2i", 0.3107, 0.1684, 0.0032], ["O", "2i", 0.3739, 0.9328, 0.1838], ["N", "2i", 0.0106, 0.723, 0.4793], ["N", "2i", 0.0029, 0.0973, 0.245], ["N", "2i", 0.3517, 0.4566, 0.7333], ["N", "2i", 0.3931, 0.6037, 0.2583], ["N", "2i", 0.4735, 0.5074, 0.1868], ["N", "2i", 0.491, 0.2967, 0.6158], ["H", "2i", 0.0993, 0.5625, 0.2908], ["H", "2i", 0.1335, 0.4911, 0.1021], ["H", "2i", 0.2944, 0.9428, 0.8153], ["H", "2i", 0.2948, 0.1446, 0.3349], ["H", "2i", 0.3067, 0.7837, 0.5658], ["H", "2i", 0.359, 0.2957, 1.0497], ["H", "2i", 0.3649, 0.1005, 0.0764]], "relaxed_in": "r²SCAN+rVV10", "starting_structure": "a measured one from the Crystallography Open Database"}, "values": {"host_band_gap_eV": 4.14, "stable_charges": [1, 0], "further_charges_may_be_stable": true, "transition_levels": [{"charges": "+1/0", "above_valence_band_eV": null, "below_conduction_band_eV": null}], "formation_energy_with_fermi_level_at_valence_band_top_eV": {"+1": -1.27, "0": null}, "formation_energy_with_fermi_level_in_mid_gap_eV": 0.8, "growth_for_these_energies": {"chemical_potentials_from_elements_at_0_K_eV": {"F": -3.44, "O": -2.29}, "in_equilibrium_with": ["the phases into which the crystal would decompose, in its place", "elemental C", "solid C₃H₆N₆", "solid NH₄CH₂O₂N from the Materials Project", "solid NH₄F from the Materials Project"]}, "unpaired_electrons": {"+1": 0, "0": 1}}, "ground_state": {"method": "r²SCAN+rVV10", "program": "our DFT code", "energy_above_hull_meV_per_atom": 254, "magnetic_order": "none"}, "notes_on_the_results": {"notes": ["Charges from +1 to −1 were calculated, in a supercell of 141 atoms whose images lie 11.2 Å apart. There, at one mean-value k-point, away from Γ, VASP relaxed 13 defect structures with PBEsol, and then, with r²SCAN+rVV10, the best at each charge that the defect held. A relaxation stops, often at its first step in the second functional, once it is predicted to gain under 4 meV more in the first or 8 meV in the second, and that gain is counted. One that runs out of steps may have up to 50 meV left. The size correction (after Kumagai and Oba) uses a static permittivity of 3.0 to 4.7 by axis. Of the two sites on which it settled, it is on the one that is lowest at a charge of +1, by 0.81 eV in PBEsol. Its other charges were started only there, and on another site its levels may differ.", "Aligned by the mean electrostatic potential, HSE06's valence-band top lies 0.68 eV below r²SCAN+rVV10's, and its conduction-band bottom 0.49 eV above r²SCAN+rVV10's, whose gap is 2.98 eV with the supercell's settings. Unless it is said below, a deep level stays put while those edges move, so its depth changes by that edge's shift.", "The formation energies and levels are from single points in our DFT code with r²SCAN+rVV10, at the same k-point, on the structures that VASP relaxed: the perfect cell's and the defect's at charges of +1, 0 and −1. The elements' energies are our DFT code's too, as the chemical potentials are. The structures, the spins, the orbitals that decide which states count and the relaxation that follows a capture are VASP's. So are r²SCAN's own gap and band edges above.", "At a charge of 0 the electron has a wide orbital made of the band's own states, so that electron's energy is counted from the conduction-band bottom, and moves with it from r²SCAN to HSE06. It isn't clear whether one of its orbitals shifts with a band edge from r²SCAN to HSE06, which leaves its donor level (between 0.61 and 1.10 eV below the conduction-band bottom) unsettled.", "At a charge of +1, it has 2 H at 1.22 to 1.47 Å, where O had 2 H at 0.99 Å, and lies 0.4 Å off the site. At a charge of 0, with one unpaired electron and 53% of the atoms' spin on three N, it has 1 H at 1.28 Å, where O had 2 H at 0.99 Å (of which 1 H is now 1.66 Å away), and one H atom has moved 0.8 Å away from the defect's site.", "By these energies the crystal can't form from H₂, N₂ and O₂ at 1000 K and 1 bar (−0.71 eV for H, −1.03 eV for N and −1.10 eV for O), so, of the growths that its competing phases allow, the one that needs the least of those gases is taken, whether or not it is the best. These energies put the crystal 250 meV per atom above its competing phases of other formulas, so it is taken as level with them, which narrows the chemical potentials' range or fixes them.", "At a charge of 0 the defect can capture a hole from the valence-band top, which frees 3.53 eV. Its luminescence isn't settled, since its level (+1/0) turns on whether one of its orbitals moves with a band edge, which is in doubt, so these numbers are only for information. The atoms then move, by 2.5 amu^½ Å in mass-weighted distance, and give 0.55 eV to phonons, so the emission peaks at 2.98 eV. Of that relaxation, 0.13 eV is the correction for the cell's size, mostly for the ions' polarisation beyond it. The motion and its forces are only those within the cell. By the forces that set off that motion, the phonons' mean energy is 120 meV, and so the Huang–Rhys factor is 4.6. That makes the band 0.60 eV wide at half its height in the cold, and 0.61 eV at 300 K. The two states' parabolas cross 4.1 eV up, which is the classical barrier to capture without light. Any error in HSE06's gap passes into these energies.", "It didn't settle on every site, so a lower one may have been missed. At a charge of −1 the extra electrons spread widely from each of the search's usual starting structures that settled in PBEsol, whose conduction band lies too low. A DX centre isn't ruled out.", "These numbers aren't settled, and are only for information. With the Fermi level at the valence-band top, the formation energy came out at 2.26 eV at a charge of 0. Counted from the valence-band top, the runs put the level (+1/0) at 3.53 eV.", "With the Fermi level at the valence-band top, the formation energy is 6.72 eV at a charge of −1. By these runs that charge is never stable, and in a larger cell the defect may not keep it.", "With the Fermi level less than 1.27 eV above the valence-band top its energy is below zero, so it would form until it had pushed the Fermi level back. No growth is in equilibrium with so unstable a crystal. Its own atoms' chemical potentials are on average 0.25 eV higher than those that are used, and one element's may be many times that, which would shift the formation energies, but not the levels. The supercell's shape and volume were held, and the strain around this F reaches its images, so the formation energies may be too high or too low.", "Only the nearest neighbours are listed, so longer bonds may be left out. HSE06 often makes so wide a gap too narrow, by a few tenths of an eV or, in the widest, by over 2 eV, so levels may lie further from one edge or both than is given, and one just inside the true gap may be missed. The edges' error also passes into the formation energies of charged states, and of those with a shallow or localised carrier.", "The remaining notes are on the crystal's structure and ground state.", "Its volume ends 7% smaller than in the measured structure from which it began. The calculation leaves out thermal and zero-point expansion."]}, "run_times": {"this_property": ["Our DFT code, r²SCAN single point, 2 runs (47 atoms): 8 s (3×3×3 k-mesh) and 25 s (100 k-points) on 16 vCPUs (AMD EPYC).", "Our DFT code, r²SCAN single point with band energies, 3 runs (47 atoms, 3×3×3 k-mesh): from 10 s (bands at 15 k-points) to 32 s (bands at 108 k-points) on 16 vCPUs (AMD EPYC), summing to 63 s.", "Our DFT code, HSE06 single point with band energies (47 atoms, 18 k-points, bands at 4 k-points): 4.7 min on 16 vCPUs (Intel Xeon).", "Our DFT code, r²SCAN single point with band energies (47 atoms, 48 k-points, bands at 4 k-points): 6 s on 16 vCPUs (AMD EPYC).", "Our DFT code, r²SCAN DFPT Γ-point phonons, permittivity and Born charges with their ground state (47 atoms, 3×3×3 k-mesh, further k-points of its own for the field's response): 2.8 min on 16 vCPUs (Intel Xeon).", "pydefect, finite-size charge corrections, 15 runs: 2 to 4 s each on 4 vCPUs, summing to 37 s.", "Our DFT code, r²SCAN+rVV10 single point, 4 runs (141 atoms, 1 k-point): from 42 s (charged cell) to 73 s (spin-polarised) on 4 vCPUs (Intel Xeon), summing to 4.0 min.", "Our DFT code, r²SCAN+rVV10 single point with band energies (47 atoms, 48 k-points, bands at 4 k-points): 73 s on 4 vCPUs (Intel Xeon).", "Its runs, timed or not, include those on the perfect crystal, and any on an element, but not those behind its hull of competing phases."]}}